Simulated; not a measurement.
{"material": "amorphous Sb₅₃Se₃₀S₁₁Te₆", "family": "selector and phase-change alloys", "design": {"base": "Sb", "second": "Te", "second_percent": 6, "third": "S", "third_percent": 11, "fourth": "Se", "fourth_percent": 30}, "nominal_atomic_percent": {"S": 11.0, "Sb": 53.0, "Se": 30.0, "Te": 6.0}, "method": "A learned potential (a NEP) cooled 6 melts of about 100 atoms (starting temperature 1200 K) at 0.7 to 2.1 K/ps, under 0.3 GPa, and another, PET-MAD, annealed them. r²SCAN+rVV10 then relaxed each glass's atoms and volume at 0 K. The melts were cooled under a load, which was chosen to bring six trial glasses near their measured densities. So fast a quench leaves more disorder than a real glass has, and the composition may really crystallise or unmix. The cells were relaxed in r²SCAN+rVV10 at one k-point, without spin, first by VASP and then more tightly by our DFT code, which moved a cell's atoms by up to 0.90 Å. The density, the neighbours, the spectrum and HSE06's levels are our DFT code's, of the cells as it left them. The moduli, the formation energy and any dielectric constant are VASP's, of the cells as VASP had left them. A cell counts as relaxed if no force is over 0.15 eV/Å. A learned potential proposes how the ions follow a strain or a field, and directions in which it slides are pinned. That can leave one cell's modulus a fifth too high. The moduli are Voigt's averages, an upper bound. Neighbours are counted within 0.4 Å of the sum of their covalent radii but not across four-membered rings, and their means are over the atoms. The mean bond length averages each kind of bond's median. The formation energy is from the elements' crystals and molecules, whose runs had their own cutoff and k-meshes, with no correction. The electrons' responses are plain r²SCAN's. The spectrum is our DFT code's, of independent electrons on a 2×2×2 mesh, with the empty bands raised by HSE06's shift. Tauc's line is fitted where α is 100,000 to 400,000 per cm. The index is at 1550 nm, from that spectrum alone. The index leaves out the defects' absorption, below the Tauc gap or under 0.25 eV in r²SCAN. From that cut up to the foot of the range of Tauc's fit, or to 0.2 eV above the cut if that is higher, ε₂ is capped by a curve of Tauc's form, (1 − cut/E)², which is scaled to meet the spectrum there, so that ε₂ falls to zero with no step. That shape is a choice. The index's standard error holds the cut and the cap still. A nearly gapless cell's index can be a fifth from the others'. In plain r²SCAN the mean gap of the cells is 0.57 eV at Γ, but 0.36 eV on the spectrum's mesh, so a gap at Γ can overstate a cell's band gap.", "check_against_measurements": {"summary": "Against measurements on chalcogenide films and glasses, this method's mean error, and its root-mean-square error in a change, were: density 3% low and 4% (32 cases, and 1 with no value); Young's modulus 14% low and 20% (32 cases); index 7% high and 11% (18 cases); dielectric constant κ 4% high and 24% (8 cases, and 2 with no value); Tauc gap 22% low and 29% (27 cases). Over amorphous materials of all sorts, they were 1% high and 2% for 50 bond lengths, and 1% high and 13% for 53 coordination numbers. Between like materials the Tauc gap did no better than predicting no change. There were too few cases to judge dielectric constant κ. No formation energy or thermal conductivity was compared. The check didn't have the cap on the spectrum, or our DFT code's relaxation, spectra and levels, so the errors with those are untested.", "properties": {"density": {"bar": "met", "least_change_taken_as_resolved": "10%"}, "Young's modulus": {"bar": "missed, with an error in a change of 20%, against a bar of 13% and 44% for predicting no change", "least_change_taken_as_resolved": "22%"}, "refractive index": {"bar": "missed, with an error in a change of 11%, against a bar of 3.5% and 22% for predicting no change", "least_change_taken_as_resolved": "13%"}, "mean bond length": {"bar": "missed, with an error in a change of 2.7% among films, against a bar of 2% and 22% for predicting no change", "least_change_taken_as_resolved": "4%"}, "mean coordination number": {"bar": "missed, with an error in a change of 13% (15% among films), against a bar of 10% and 69% for predicting no change", "least_change_taken_as_resolved": "17%"}}, "failed": {"Tauc gap, between like materials": "an error in a change of 29%, against a bar of 9% and 24% for predicting no change"}}, "caution": "Some of these results are doubtful; see the notes after them.", "density_g_per_cm3": {"mean": 5.35, "standard_error": 0.011, "cells": 5}, "youngs_modulus_gpa": null, "refractive_index": {"mean": 4.171, "standard_error": 0.061, "cells": 5}, "tauc_gap_ev": {"mean": 0.729, "standard_error": 0.046, "cells": 5}, "mean_coordination": {"mean": 2.715, "standard_error": 0.017, "cells": 5}, "mean_bond_length_angstrom": {"mean": 2.714, "standard_error": 0.008, "cells": 5}, "formation_energy_ev_per_atom": {"mean": -0.087, "standard_error": 0.002, "cells": 5}, "reuss_lower_bound_on_youngs_modulus_gpa": null, "neighbours": {"S": {"Sb": {"number": 2.182, "median_distance_angstrom": 2.504}}, "Sb": {"S": {"number": 0.455, "median_distance_angstrom": 2.504}, "Sb": {"number": 1.295, "median_distance_angstrom": 2.915}, "Se": {"number": 1.205, "median_distance_angstrom": 2.648}, "Te": {"number": 0.254, "median_distance_angstrom": 2.895}}, "Se": {"Sb": {"number": 2.134, "median_distance_angstrom": 2.648}}, "Te": {"Sb": {"number": 2.233, "median_distance_angstrom": 2.895}}}, "spectrum": {"note": "Near and below the gap it includes the defect states that so fast a quench leaves. There one cell's transition can dominate, and so coarse a mesh can exaggerate it.", "photon_energy_ev": [0.2, 0.7, 1.2, 1.7, 2.2, 2.7, 3.2, 3.7], "epsilon_2": [0.0, 4.483, 5.75, 10.19, 13.773, 16.236, 16.347, 15.002]}, "each_cells_hse06_gap_between_levels_at_gamma_ev": [0.634, 0.513, 0.677, 0.997, 1.087], "hse06_shift_of_the_spectrum_ev": 0.276, "each_cells_refractive_index": [4.196, 4.068, 4.312, 3.988, 4.279], "notes_on_the_results": {"why_null": "Values of youngs_modulus_gpa and reuss_lower_bound_on_youngs_modulus_gpa that aren't known to be sound are left out.", "remarks": ["1 of the 6 melts showed Bragg peaks at first, and ended amorphous only when cooled again, faster.", "1 of the 6 melts ended with crystallites or stacked layers, and is left out.", "Cell 1 gave no response to a field. As VASP had left it, its ε∞ was very uneven or far too large, as a level in the gap can make it, and is left out.", "Cell 2 gave no response to a field. As VASP had left it, its ε∞ was very uneven or far too large, as a level in the gap can make it, and is left out.", "Cell 4 gave no response to a field. As VASP had left it, its Born charges missed their sum rule by over 0.1 e an atom, as a stalled run's can, and it is left out.", "HSE06's highest filled and lowest empty levels at Γ may be a defect's.", "HSE06's shift is how much further apart it puts the six levels on each side of the gap, on average, than r²SCAN does.", "Tauc's line is fitted to the cells' mean r²SCAN spectrum of independent electrons, raised by HSE06's shift, where α is 100,000 to 400,000 cm⁻¹.", "The cells that have a spectrum have a mean density of 5.350 g/cm³.", "These cells' mean spectrum absorbs at the index's wavelength (α is about 40,000 cm⁻¹, before any cap), so that figure is the real part.", "The index depends on the place and the shape of its cut. With a linear ramp from 0.2 eV below the cut to 0.2 eV above it, in place of the cap, it would be 4.217."]}, "run_times": ["melt and quench on a learned NEP in LAMMPS, and an anneal on PET-MAD-S 1.6, 6 runs (98 to 102 atoms): 738 to 1,256 s each on 4 vCPUs (AMD EPYC, Intel Xeon).", "r²SCAN+rVV10 relaxation in our DFT code, 5 runs (98 to 102 atoms): 285 to 395 s each on 8 vCPUs (AMD EPYC, Intel Xeon).", "r²SCAN optical spectrum and HSE06 levels in our DFT code, 5 runs (98 to 102 atoms): 139 to 150 s each on 16 vCPUs (AMD EPYC)."]}